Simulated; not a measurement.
{"formula": "InSb(P2O7)2", "space_group": "Pna2_1", "property": "large polarons", "method": {"name": "r²SCAN, by Fröhlich's model and Feynman's solution of it, from the band masses, the Born charges and the vibrations at Γ", "program": "dft", "known_error": "In our tests on six simple semiconductors and halides, the electrons' coupling lay within 20% of the value that follows from measurements in five (listed by Devreese, arXiv:cond-mat/0004497) and was half of it in CuCl (whose measured phonon we took from memory), and holes, edges of d or f bands and compounds of Pb, Bi or Po weren't tested."}, "notes": ["Spin–orbit coupling is left out. Where an edge is made of the levels of In or Sb, other than s levels, it can change that carrier's mass severalfold, and the other values change with the mass.", "Masses are in electron masses, at the polar phonons' energy from each band edge, and α is the Fröhlich coupling. The model leaves out short-range forces, which can trap a carrier whatever its α.", "The remaining notes are on the crystal's structure and ground state.", "The gap in r²SCAN is typically 20 to 30% too narrow, by our tests."], "values": {"electron_frohlich_coupling": 2.99, "electron_polaron_binding_meV": 221, "electron_polaron_mass_m_e": 2.1, "hole_frohlich_coupling": 8.91, "hole_polaron_binding_meV": null, "hole_polaron_mass_m_e": null, "mean_longitudinal_polar_phonon_meV": 71}, "structure": {"cell": {"a": 7.955, "b": 16.154, "c": 7.999}, "sites": [["In", "4a", 0.0167, 0.1261, -0.0008], ["Sb", "4a", 0.0191, 0.3773, 0.5012], ["P", "4a", 0.0885, 0.5672, 0.6245], ["P", "4a", 0.0962, 0.8136, 0.897], ["P", "4a", 0.1064, 0.3294, 0.8858], ["P", "4a", 0.1252, 0.0753, 0.5965], ["O", "4a", 0.0053, 0.3216, 0.7183], ["O", "4a", 0.0206, 0.4101, 0.9675], ["O", "4a", 0.0194, 0.0042, 0.5418], ["O", "4a", 0.0346, 0.4244, 0.2741], ["O", "4a", 0.0547, 0.1586, 0.5108], ["O", "4a", 0.068, 0.2559, 0.9926], ["O", "4a", 0.0742, 0.7194, 0.8857], ["O", "4a", 0.1006, 0.855, 0.7317], ["O", "4a", 0.1279, 0.4746, 0.5991], ["O", "4a", 0.1428, 0.094, 0.7788], ["O", "4a", 0.1972, 0.567, 0.0174], ["O", "4a", 0.2126, 0.8519, 0.3611], ["O", "4a", 0.2433, 0.3297, 0.496], ["O", "4a", 0.2461, 0.6163, 0.637]], "relaxed_in": "r²SCAN", "starting_structure": "a calculated one from the Materials Project"}, "ground_state": {"method": "r²SCAN", "program": "dft", "energy_above_hull_meV_per_atom": 0, "magnetic_order": "none"}, "notes_on_the_results": {"notes": ["ε∞ is 2.75 and ε₀ is 6.24, and 1/ε∞ − 1/ε₀, as a mean over directions, is 0.203. The longitudinal polar modes that screen most lie between 29 and 159 meV. One mean stands for them only roughly.", "Electrons, at Γ: the conductivity mass is 1.1, and α uses ⟨√m⟩² = 1.0. Summed over the polar modes, α is 2.99, and with a mean phonon of 71 meV the length √(ħ/2mω) is 7.3 Å. The polaron is bound by 221 meV, and its mass is 2.1.", "Holes, at Γ: the conductivity mass is 17, and α uses ⟨√m⟩² = 8.9. Summed over the polar modes, α is 8.91, and with a mean phonon of 71 meV the length √(ħ/2mω) is 2.4 Å. The polaron is bound by 806 meV, and its mass is 1200. With the band's anisotropy, the coupling adds to the polaron's mass, to first order, as α = 10.03 would in a round band. By direction and band, the masses run from about 5.4 to 22 or more, so one mass stands for them only roughly. The polaron's binding and mass count as no value, since so strongly coupled a carrier may well trap itself and hop, which a large polaron's model doesn't describe. Many carriers would lie further from the edge than the band was followed, so the conductivity mass and the polaron's mass are rough.", "Each band within 0.12 eV of an edge is calculated out to 0.4 Å⁻¹ from it, and interpolated smoothly between the calculated directions. The conductivity mass is from the carriers' mean squared speed in those bands, by Boltzmann's weights. Their kT is set to two fifths of the phonons' energy, so that a parabolic band's current would be carried at that energy.", "For the coupling and the range of masses, a band is taken as a parabola in each direction, which understates α and the polaron's mass where it flattens further out. Where it doesn't reach the phonons' energy, the parabola is fitted where it comes nearest to that, and is rough. In the coupling, a split-off band counts by its Boltzmann factor at 300 K, or is left out if it's over 0.04 eV away and flat in some direction. A polaron's mass is the conductivity mass times the factor that Feynman's whole solution gives for the ellipsoid that best fits its band."]}, "run_times": {"this_property": ["r²SCAN DFPT Γ-point phonons, permittivity and Born charges with their ground state (80 atoms, 8 k-points, further k-points of its own for the field's response): 16 min on 16 vCPUs (Intel Xeon).", "r²SCAN single point with band energies (80 atoms, 8 k-points, bands at 56 k-points): 69 s on 16 vCPUs (AMD EPYC).", "Together these used 4.6 vCPU-hours."]}}